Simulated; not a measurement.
{"formula": "Ba3Sc2MoO9", "space_group": "P-3m1", "property": "dielectric response", "method": {"name": "r²SCAN perturbation theory, at 0 K", "program": "dft", "known_error": "In our tests against measurements, in r²SCAN, electronic permittivities under 5, in transition metals' compounds, were typically 10% off (4 crystals), and static ones from 20 to 40 were 16% off (20, mostly measured at room temperature)."}, "notes": ["The indices and the reflectance, at normal incidence, hold well below the gap and above the vibrations, and the polarisability is by Clausius and Mossotti's relation. A single permittivity is a mean over directions, and the single index and the reflectance follow from the mean electronic permittivity. The principal indices are listed lowest first, and the birefringence is their spread.", "Tensors have x along a and y in the plane of a and b, and a Born tensor is that of the atom at its site's listed position, with a row for each direction of the field. An element's sites are numbered in the structure's order.", "The listed frequencies are harmonic, at Γ and transverse, with each degenerate set given once. Stability away from Γ wasn't calculated.", "The remaining notes are on the crystal's structure and ground state.", "The gap in r²SCAN is typically 20 to 30% too narrow, by our tests."], "values": {"static_permittivity": 38.2, "electronic_permittivity": 4.82, "ionic_permittivity": 33.4, "refractive_index": 2.19, "principal_refractive_indices": [2.184, 2.2, 2.2], "birefringence": 0.015, "reflectance_below_the_gap": 0.14, "electronic_polarisability_Å3_per_formula_unit": 28.0, "static_permittivity_tensor": [[40.5, 0, 0], [0, 40.5, 0], [0, 0, 33.6]], "electronic_permittivity_tensor": [[4.84, 0, 0], [0, 4.84, 0], [0, 0, 4.77]], "born_charges_e": [{"site": "Ba1", "mean": 2.75, "tensor": [[2.5, 0, 0], [0, 2.5, 0], [0, 0, 3.25]]}, {"site": "Ba2", "mean": 2.76, "tensor": [[2.87, 0, 0], [0, 2.87, 0], [0, 0, 2.52]]}, {"site": "Sc", "mean": 4.71, "tensor": [[4.76, 0, 0], [0, 4.76, 0], [0, 0, 4.6]]}, {"site": "Mo", "mean": 7.56, "tensor": [[7.68, 0, 0], [0, 7.68, 0], [0, 0, 7.32]]}, {"site": "O1", "mean": -2.85, "tensor": [[-2.2, 0, 0], [0, -3.54, -0.78], [0, -0.85, -2.81]]}, {"site": "O2", "mean": -2.78, "tensor": [[-3.29, 0.84, -1.22], [0.84, -2.32, 0.71], [-1.14, 0.66, -2.73]]}], "infrared_active_frequencies_cm-1": [95, 101, 127, 131, 150, 218, 240, 246, 282, 310, 367, 420, 523, 532, 542, 773], "permittivity_that_each_adds": [0.36, 0.04, 11.8, 4.44, 0.07, 6.87, 2.59, 2.46, 1.84, 1.09, 0.13, 0.0, 0.89, 0.31, 0.51, 0.0], "other_optical_frequencies_cm-1": [102, 103, 140, 154, 156, 244, 327, 348, 418, 444, 529, 781], "highest_polar_longitudinal_frequency_cm-1": 775}, "structure": {"cell": {"a": 5.819, "c": 7.14}, "sites": [["Ba", "1a", 0, 0, 0], ["Ba", "2d", "1/3", "2/3", 0.326], ["Sc", "2d", "1/3", "2/3", 0.8433], ["Mo", "1b", 0, 0, 0.5], ["O", "3e", 0.5, 0, 0], ["O", "6i", 0.157, 0.843, 0.6545]], "relaxed_in": "r²SCAN", "starting_structure": "a guess, made by putting other elements into another crystal's structure, and relaxing or resizing it with learned potentials"}, "ground_state": {"method": "r²SCAN", "program": "dft", "energy_above_hull_meV_per_atom": 0, "magnetic_order": "none"}, "notes_on_the_results": {"notes": ["Of the 33.4 that the ions add to the mean permittivity, 11.8 comes from the vibration at 127 cm⁻¹ (kinetic energy 42% O, 42% Ba and 14% Mo), 6.87 from that at 218 cm⁻¹ (52% O and 42% Sc) and 4.44 from that at 131 cm⁻¹ (43% Ba, 38% O and 14% Mo). The lowest vibration that adds 0.1 or more is at 95 cm⁻¹ (96% Ba), and adds 0.36. The polar vibrations' mean frequency, weighted by what each adds and taken over inverse squares, is 160 cm⁻¹.", "The lowest optical vibration's kinetic energy is 96% Ba, and the highest one's 99% O.", "The structure's symmetry forbids piezoelectricity."]}, "run_times": {"this_property": ["r²SCAN DFPT Γ-point phonons, permittivity and Born charges with their ground state (15 atoms, 100 k-points, further k-points of its own for the field's response): 21 s on 16 vCPUs (AMD EPYC)."]}}